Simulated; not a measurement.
{"formula": "Mg2HgTe3", "space_group": "Cc", "property": "Raman spectrum", "method": {"name": "harmonic modes at Γ, from force constants by displacements in r²SCAN+rVV10, and Born charges and Raman tensors by perturbation theory in r²SCAN, with Placzek's formula for a powder's areas at 532 nm and 300 K, off resonance", "program": "The DFT code, with our own scripts for the modes, their symmetries and their areas", "known_error": "In our tests on 40 insulators, half of 110 measured Raman lines were met within 1.4%, and nine in ten within 7%; the line of largest area was the one that is measured strongest in 8 of 10 crystals (whose spectra we took from memory), and no efficiency was set against a measured one."}, "notes": ["Strongest means of largest area. Widths aren't calculated, and a narrow line may stand taller.", "Only a few kinds of bond are examined in naming a mode's motion, so it may also stretch others.", "Stability away from Γ wasn't calculated.", "The values leave out spin–orbit coupling.", "The remaining notes are on the crystal's structure and ground state.", "The gap in r²SCAN+rVV10 is typically 20 to 30% too narrow, by our tests.", "With spin–orbit coupling a gap in r²SCAN+rVV10 is usually too narrow, so it needn't be nearer the real one than the gap without."], "caution": "Some of these results are doubtful; see the notes after them.", "structure": {"cell": {"a": 7.917, "b": 13.709, "c": 7.936, "beta": 109.59}, "sites": [["Mg", "4a", 0, 0.0827, 0], ["Mg", "4a", 0.0044, 0.2496, 0.5006], ["Hg", "4a", 0.0025, 0.4159, 0.9991], ["Te", "4a", 0.3739, 0.0854, 0.1207], ["Te", "4a", 0.3771, 0.253, 0.6286], ["Te", "4a", 0.3832, 0.4161, 0.128]], "relaxed_in": "r²SCAN+rVV10", "starting_structure": "a calculated one from the Alexandria database"}, "values": {"lines_allowed_by_symmetry": 33, "strongest_line_cm-1": 120, "strongest_line_percent_of_area": 20, "strongest_line_efficiency_1e-9_per_cm_per_sr": 320, "total_efficiency_1e-9_per_cm_per_sr": 1600, "lines": [{"frequency_cm-1": 24, "symmetry": "A″", "area_percent_of_strongest": null, "kinetic_energy_and_motion": "Hg 63%, Te 34%"}, {"frequency_cm-1": 25, "symmetry": "A′", "area_percent_of_strongest": null, "kinetic_energy_and_motion": "Hg 60%, Te 37%"}, {"frequency_cm-1": 34, "symmetry": "A″", "area_percent_of_strongest": null, "kinetic_energy_and_motion": "Hg 56%, Te 39%"}, {"frequency_cm-1": 34, "symmetry": "A′", "area_percent_of_strongest": null, "kinetic_energy_and_motion": "Te 52%, Hg 39%"}, {"frequency_cm-1": 41, "symmetry": "A′", "area_percent_of_strongest": null, "kinetic_energy_and_motion": "Te 60%, Hg 28%"}, {"frequency_cm-1": 48, "symmetry": "A″", "area_percent_of_strongest": null, "kinetic_energy_and_motion": "Te 60%, Hg 28%"}, {"frequency_cm-1": 53, "symmetry": "A″", "area_percent_of_strongest": 66, "kinetic_energy_and_motion": "Te 64%, Hg 22%"}, {"frequency_cm-1": 57, "symmetry": "A′", "area_percent_of_strongest": 26, "kinetic_energy_and_motion": "Te 70%, Hg 16%"}, {"frequency_cm-1": 64, "symmetry": "A′", "area_percent_of_strongest": 55, "kinetic_energy_and_motion": "Te 75%"}, {"frequency_cm-1": 66, "symmetry": "A″", "area_percent_of_strongest": 8, "kinetic_energy_and_motion": "Te 78%"}, {"frequency_cm-1": 106, "symmetry": "A″", "area_percent_of_strongest": 19, "kinetic_energy_and_motion": "Te 68%, Hg 28%"}, {"frequency_cm-1": 106, "symmetry": "A′", "area_percent_of_strongest": 54, "kinetic_energy_and_motion": "Te 76%, Hg 21%; stretches Hg–Te"}, {"frequency_cm-1": 111, "symmetry": "A″", "area_percent_of_strongest": 3, "kinetic_energy_and_motion": "Te 88%"}, {"frequency_cm-1": 113, "symmetry": "A′", "area_percent_of_strongest": 21, "kinetic_energy_and_motion": "Te 85%"}, {"frequency_cm-1": 116, "symmetry": "A″", "area_percent_of_strongest": 5, "kinetic_energy_and_motion": "Te 92%; stretches Hg–Te"}, {"frequency_cm-1": 120, "symmetry": "A′", "area_percent_of_strongest": 100, "kinetic_energy_and_motion": "Te 87%; stretches Hg–Te"}, {"frequency_cm-1": 121, "symmetry": "A″", "area_percent_of_strongest": 29, "kinetic_energy_and_motion": "Te 82%, Hg 17%; stretches Hg–Te"}, {"frequency_cm-1": 125, "symmetry": "A′", "area_percent_of_strongest": 25, "kinetic_energy_and_motion": "Te 84%, Hg 15%; stretches Hg–Te"}, {"frequency_cm-1": 125, "symmetry": "A″", "area_percent_of_strongest": 10, "kinetic_energy_and_motion": "Te 82%, Hg 17%; stretches Hg–Te"}, {"frequency_cm-1": 128, "symmetry": "A′", "area_percent_of_strongest": 22, "kinetic_energy_and_motion": "Te 78%, Hg 21%; stretches Hg–Te"}, {"frequency_cm-1": 132, "symmetry": "A″", "area_percent_of_strongest": 9, "kinetic_energy_and_motion": "Te 87%; stretches Hg–Te"}, {"frequency_cm-1": 239, "symmetry": "A″", "area_percent_of_strongest": "<1", "kinetic_energy_and_motion": "Mg 84%, Te 16%; stretches Mg–Te"}, {"frequency_cm-1": 241, "symmetry": "A′", "area_percent_of_strongest": 2, "kinetic_energy_and_motion": "Mg 86%; stretches Mg–Te"}, {"frequency_cm-1": 241, "symmetry": "A″", "area_percent_of_strongest": 11, "kinetic_energy_and_motion": "Mg 89%; stretches Mg–Te"}, {"frequency_cm-1": 243, "symmetry": "A′", "area_percent_of_strongest": 2, "kinetic_energy_and_motion": "Mg 85%, Te 15%; stretches Mg–Te"}, {"frequency_cm-1": 243, "symmetry": "A″", "area_percent_of_strongest": "<1", "kinetic_energy_and_motion": "Mg 86%; stretches Mg–Te"}, {"frequency_cm-1": 246, "symmetry": "A′", "area_percent_of_strongest": 7, "kinetic_energy_and_motion": "Mg 85%, Te 15%; stretches Mg–Te"}, {"frequency_cm-1": 247, "symmetry": "A′", "area_percent_of_strongest": 4, "kinetic_energy_and_motion": "Mg 86%; stretches Mg–Te"}, {"frequency_cm-1": 248, "symmetry": "A″", "area_percent_of_strongest": 2, "kinetic_energy_and_motion": "Mg 85%; stretches Mg–Te"}, {"frequency_cm-1": 250, "symmetry": "A′", "area_percent_of_strongest": 3, "kinetic_energy_and_motion": "Mg 88%; stretches Mg–Te"}, {"frequency_cm-1": 255, "symmetry": "A″", "area_percent_of_strongest": 1, "kinetic_energy_and_motion": "Mg 94%; stretches Mg–Te"}, {"frequency_cm-1": 257, "symmetry": "A′", "area_percent_of_strongest": 3, "kinetic_energy_and_motion": "Mg 94%; stretches Mg–Te"}, {"frequency_cm-1": 268, "symmetry": "A″", "area_percent_of_strongest": "<1", "kinetic_energy_and_motion": "Mg 97%; stretches Mg–Te"}], "optical_modes_by_where_symmetry_allows_them": {"Raman and infrared": "16A′ + 17A″"}, "mean_electronic_permittivity": 6.59}, "ground_state": {"method": "r²SCAN+rVV10", "program": "dft", "energy_above_hull_meV_per_atom": 12, "magnetic_order": "none"}, "notes_on_the_results": {"notes": ["Its lines under 50 cm⁻¹ aren't counted among the strongest, in the shares or in the efficiencies. They lie close to the laser's own line, and their areas go nearly as the inverse square of an unsure frequency. As calculated, and in percent of the strongest line above 50 cm⁻¹, those areas are 3 at 24, 94 at 25, 141 at 34, 422 at 34, 303 at 41 and 171 at 48 cm⁻¹.", "The line at 53 cm⁻¹ is 66% as strong as the strongest, so the calculation's error could make them change places.", "A spectrum might not resolve the strongest and the line at 121.3 cm⁻¹. As one line, they would have an efficiency of 416 × 10⁻⁹ per cm and steradian, but only vibrations that symmetry makes equal count as one line here.", "In the vibration at 120 cm⁻¹, with the largest move of an atom taken as 0.1 Å, the first-order changes of length include 0.00 to +0.04 Å for Mg–Te (2.78 to 2.79 Å long) and −0.13 to +0.05 Å for Hg–Te (2.83 to 2.84 Å long).", "For the three strongest lines above 50 cm⁻¹, the sites with at least 15% of the kinetic energy are: Te2 (50%) and Te3 (27%) in the A′ line at 120 cm⁻¹; Te3 (28%), Te2 (24%) and Hg (22%) in the A″ line at 53 cm⁻¹; Te3 (38%), Te2 (20%) and Te1 (18%) in the A′ line at 64 cm⁻¹. An element's sites are numbered in the structure's order.", "With a least direct gap of only 1.71 eV in r²SCAN+rVV10, the Raman strengths are rough, and in our test a gap of 1.2 eV gave ZnO the wrong strongest line. They grow fast as a gap narrows, so any error in the gap shows in them, and a laser of 2.33 eV that is near the real gap, or above it, gives other strengths, by resonance.", "Polar modes are given at their transverse frequencies, with only the Raman area that is scattered within about 15 cm⁻¹ of those. Their longitudinal and oblique waves scatter at other frequencies, up to 280 cm⁻¹, and are left out of the lines, the total and the shares."]}, "run_times": {"this_property": ["r²SCAN+rVV10 finite-difference Γ-point phonons with their ground state (12 atoms, 36 k-points): 3.0 min on 16 vCPUs (AMD EPYC).", "r²SCAN DFPT permittivity and Born charges with their ground state (12 atoms, 36 k-points, 6×6×6 k-mesh for the density and further k-points of its own for the field's response): 8 s on one H100 GPU.", "r²SCAN DFPT Raman tensors and χ⁽²⁾ with their ground state (12 atoms, 3×3×3 k-mesh, 6×6×6 k-mesh for the density and further k-points of its own for the field's response): 36 min on 16 vCPUs (Intel Xeon).", "Together these used 11 vCPU-hours and 8 s of an H100."]}}